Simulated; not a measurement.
{"formula": "Sr3SbAs", "space_group": "P2_1/c", "property": "electronic permittivity and Born charges", "method": {"name": "HSE06 perturbation theory, with the ions held, on the structure from r²SCAN+rVV10", "program": "dft", "known_error": "In our tests of HSE06 on 19 crystals without moments, the electronic permittivity was typically 2% from the measured one, and at worst 35% too low."}, "notes": ["The indices and the reflectance, at normal incidence, hold well below the gap and above the vibrations, and the polarisability is by Clausius and Mossotti's relation. A single permittivity is a mean over directions, and the single index and the reflectance follow from the mean electronic permittivity. The principal indices are listed lowest first, and the birefringence is their spread.", "Tensors have x along a and y in the plane of a and b, and a Born tensor is that of the atom at its site's listed position, with a row for each direction of the field. An element's sites are numbered in the structure's order.", "The structure's stability wasn't tested in HSE06.", "The values leave out spin–orbit coupling.", "The remaining notes are on the crystal's structure and ground state.", "Without spin–orbit coupling, a narrow gap in r²SCAN+rVV10 of a compound of Sb, Te, Hg or Tl can be too wide as well as too narrow."], "caution": "Some of these results are doubtful; see the notes after them.", "values": {"electronic_permittivity": 7.89, "refractive_index": 2.81, "principal_refractive_indices": [2.793, 2.813, 2.821], "birefringence": 0.028, "reflectance_below_the_gap": 0.226, "electronic_polarisability_Å3_per_formula_unit": 29.2, "electronic_permittivity_tensor": [[7.85, 0, 0.06], [0, 7.96, 0], [0.06, 0, 7.86]], "born_charges_e": [{"site": "Sr1", "mean": 2.02, "tensor": [[1.69, -0.26, -0.05], [-0.3, 2.23, -0.05], [-0.08, -0.16, 2.13]]}, {"site": "Sr2", "mean": 2.16, "tensor": [[2.78, -0.11, 0.14], [-0.05, 1.96, 0.32], [0.25, 0.5, 1.76]]}, {"site": "Sr3", "mean": 2.14, "tensor": [[2.16, -0.01, -0.12], [-0.06, 1.99, -0.45], [-0.17, -0.35, 2.25]]}, {"site": "Sb", "mean": -3.05, "tensor": [[-3.16, -0.02, 0.1], [-0.06, -2.85, 0.16], [0.1, 0.04, -3.14]]}, {"site": "As", "mean": -3.27, "tensor": [[-3.47, 0.04, -0.08], [0.05, -3.33, 0], [-0.1, -0.05, -3.01]]}]}, "structure": {"cell": {"a": 9.286, "b": 8.591, "c": 8.911, "beta": 98.97}, "sites": [["Sr", "4e", 0.0545, 0.0062, 0.2206], ["Sr", "4e", 0.2677, 0.1136, 0.585], ["Sr", "4e", 0.3714, 0.7042, 0.483], ["Sb", "4e", 0.413, 0.0659, 0.2639], ["As", "4e", 0.0581, 0.7177, 0.0123]], "relaxed_in": "r²SCAN+rVV10", "starting_structure": "a calculated one from the Alexandria database"}, "ground_state": {"method": "r²SCAN+rVV10", "program": "dft", "energy_above_hull_meV_per_atom": 34, "magnetic_order": "none"}, "notes_on_the_results": {"notes": ["Those differ slightly, which adds to the error of any difference between the runs, and can by itself fail a check.", "The field's k-mesh was a little too coarse. So HSE06's response is corrected by two thirds of the change that r²SCAN shows from that mesh to a converged one, since HSE06's electronic permittivity changed by about that share in our tests. Uncorrected, the mean electronic permittivity is 7.77.", "Where the gap without exact exchange is narrow or closed, as it is here, HSE06's electronic permittivity can be far off.", "The remaining notes are on the crystal's structure and ground state.", "Another structure of this formula, one built by analogy with a form of Ca₃SbAs, in space group Pmmn, lies 28 meV per atom below the crystal."]}, "run_times": {"this_property": ["HSE06 single point (20 atoms, 18 k-points): 1.7 min on 16 vCPUs (Intel Xeon).", "HSE06 DFPT permittivity and Born charges with their ground state (20 atoms, 18 k-points): 63 min on 32 vCPUs (Intel Xeon).", "r²SCAN DFPT permittivity and Born charges with their ground state (20 atoms, 18 k-points): 5.5 min on 16 vCPUs (Intel Xeon).", "r²SCAN DFPT permittivity and Born charges with their ground state (20 atoms, 36 k-points, further k-points of its own for the field's response): 7.0 min on 16 vCPUs (Intel Xeon).", "Together these used 37 vCPU-hours."]}}